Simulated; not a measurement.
{"formula": "ScAu4Al3", "space_group": "R-3m", "property": "plasma frequency and Fermi velocity", "method": {"name": "r²SCAN", "program": "The DFT code and BoltzTraP2 26.3.1", "known_error": "In our tests on 28 metals, its plasma frequencies missed the measured ones by 13% in the median and were mostly too high, most of all in the magnets Fe and FeSn, at 1.7 and 2.6 times the measured."}, "notes": ["BoltzTraP2 interpolated the bands from 438 irreducible k-points. The sums over the Fermi surface are at 300 K, without spin–orbit coupling. The plasma frequency is Drude's, unscreened. All electrons are taken to have one mean free path λ, which isn't calculated. Correlations that make electrons heavier are left out."], "structure": {"cell": {"a": 4.422, "c": 24.195}, "sites": [["Sc", "3a", 0, 0, 0], ["Au", "6c", 0, 0, 0.1294], ["Au", "6c", 0, 0, 0.39], ["Al", "3b", 0, 0, 0.5], ["Al", "6c", 0, 0, 0.2539]], "relaxed_in": "r²SCAN", "starting_structure": "a calculated one from the Alexandria database"}, "values": {"plasma_frequency_eV": 5.66, "rms_fermi_velocity_1e5_m_per_s": 7.4, "resistivity_times_mean_free_path_1e-16_ohm_m2": 12.2, "lowest_plasma_frequency_eV": 5.52, "highest_plasma_frequency_eV": 5.93, "resistivity_times_mean_free_path_along_best_axis_1e-16_ohm_m2": 11.7, "resistivity_times_mean_free_path_along_worst_axis_1e-16_ohm_m2": 12.5}, "ground_state": {"method": "r²SCAN", "program": "dft", "energy_above_hull_meV_per_atom": 103, "magnetic_order": "none"}, "notes_on_the_results": {"notes": ["The plasma frequency is 5.52 eV in the ab plane and 5.93 along c, with a root mean square of 5.66. On their own k-mesh, these sums have 0.38 states per eV and atom at the Fermi level.", "The resistivity times λ is 12.5 × 10⁻¹⁶ Ω m² in the ab plane and 11.7 along c, with a harmonic mean of 12.2."]}, "run_times": {"this_property": ["r²SCAN single point with band energies (8 atoms, 392 k-points, bands at 66 k-points): 17 s on 4 vCPUs (Intel Xeon).", "r²SCAN single point with band energies, 4 runs (8 atoms, 392 k-points): from 9 s (bands at 169 k-points) to 14 s (bands at 320 k-points) on 16 vCPUs (AMD EPYC), summing to 44 s.", "BoltzTraP2, band interpolation and Boltzmann transport, 3 runs (8 atoms, 7 bands): from 14 s (66 irreducible k-points) to 24 s (169 irreducible k-points) on 4 vCPUs (Intel Xeon), summing to 55 s.", "Together these used 17 vCPU-minutes."]}}